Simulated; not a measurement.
{"formula": "La2Ir2Al", "space_group": "Cmce", "property": "Bader charges", "method": {"name": "r²SCAN, with Bader's analysis of the density", "program": "our DFT code", "known_error": "In our tests on over 100 crystals, our DFT code's and VASP's mean charges of an element differed by 0.01 e in the median, and by about 0.3 e at most, in perchlorates, where our DFT code's match a calculation with all the electrons."}, "notes": ["A Bader charge is not an oxidation state: in a salt it's usually smaller, and in an alloy it also counts how the atoms share the space.", "Our own script averages the atoms' charges, and gives any maximum of the density on a bond between two like atoms of a non-metal or metalloid to those atoms.", "Electrons between the atoms, as in an electride, count as an atom's unless the density has a maximum there.", "The values leave out spin–orbit coupling."], "values": {"mean_charges_e": {"La": 1.39, "Ir": -2.12, "Al": 1.47}, "mean_basin_volumes_Å3": {"La": 21.8, "Ir": 28.7, "Al": 10.7}}, "structure": {"cell": {"a": 5.978, "b": 10.123, "c": 7.381}, "sites": [["La", "8f", 0, 0.1632, 0.4078], ["Ir", "8e", 0.25, 0.4088, 0.25], ["Al", "4a", 0, 0, 0]], "relaxed_in": "r²SCAN", "starting_structure": "a calculated one, made by putting other elements into a structure from the Materials Project or the Crystallography Open Database and relaxing it with the learned potential PET-OMat"}, "ground_state": {"method": "r²SCAN", "program": "our DFT code", "energy_above_hull_meV_per_atom": 30, "magnetic_order": "none"}, "notes_on_the_results": {"notes": ["The remaining notes are on the crystal's structure and ground state.", "The crystal lies 30 meV per atom above another structure of this formula, one from Alexandria in space group C2/c."]}, "run_times": {"this_property": ["Our DFT code, r²SCAN single point with Bader charges (10 atoms, 480 k-points): 59 s on 4 vCPUs (Intel Xeon)."]}}